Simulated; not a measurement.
{"material": "amorphous Hf₀.₉Ti₀.₁O₂ on Ga₂AsSb", "family": "amorphous insulators on silicon, germanium and other cubic channels", "design": {"channel": "Ga2AsSb", "host": "Hf", "guest": "Ti", "share": 0.1, "nitrogen": 0}, "what": "one periodic stack of amorphous Hf₀.₉Ti₀.₁O₂ and Ga₂AsSb(001), with two interfaces", "formula": "Ga48Hf42Ti5As20O106Sb20", "method": "A stack is periodic, with two abrupt interfaces on Ga₂AsSb(001), and has no native oxide, interlayer, hydrogen or fixed charge. Both of the channel's faces end in Ga. The insulator has just enough extra anions to take the electrons of the faces' cut bonds. The channel is an unstrained, ordered cell of eight atoms, and not a random alloy. The insulator was melted and quenched between the faces by the learned potential PET-MAD, with every mass set to 25 u, under restraints that keep the channel whole, its back bonds free of anions, the anions apart and the film unpolarised. Then r²SCAN relaxed it for up to about eight steps at one k-point, with the channel's inner planes held, and lined up the two sides by the potentials at their atoms. The insulator's edges are medians over 6 cells of the glass alone, which PET-MAD quenched and r²SCAN relaxed. They are from PBE0 with 1/ε∞ of exact exchange, in one snapshot of PET-MAD's zero-point and 300 K vibrations. The channel's edges are HSE06's at r²SCAN's lattice, with the valence edge raised as spin–orbit coupling raises r²SCAN's. The code is our DFT code, but for the channel's lattice and spin–orbit shift and the glass's ε∞, which are VASP's.", "check_against_measurements": {"summary": "This method failed its check, against internal photoemission from one group on 12 channels and photoemission from seven groups on silicon. Between channels, a change in the insulator's conduction edge over the channel's valence edge was 0.68 eV off (root mean square), where 0.5 was allowed and predicting no change gives 0.70. A change of insulator was 0.69 eV off for electrons, against 0.64, and 0.87 for holes, against 0.92. Without silica, both were about twice as far off as predicting no change. Against internal photoemission, the conduction edges of insulators other than silica lay 0.5 eV too low on silicon, on average, and 0.5 eV too high on germanium. Barriers for holes were 0.7 eV too high on average, and Al₂O₃'s and HfO₂'s on silicon 0.9 to 2.3 eV too high. Nine of the alloy channels weren't compared, SiGe among them. The channel's gap, which the barrier for electrons subtracts, is unchecked, as are the density, the permittivity and the bonds.", "properties": {}}, "caveats": ["The potential feels no long-range field, and it sets where the ions near the interface end up, and so the interface's dipole. Melting eight pairs again in r²SCAN moved their mean barriers by up to 0.7 eV, and the standard errors leave that out.", "A stack has a gap if r²SCAN gives it over 0.3 eV at its one k-point. The others are averaged in, and the mean is unsound if they are the majority.", "By our own rule, a cell is partly crystallised if its cations' strongest Bragg peak is over half a perfect crystal's. Glassy ones have 0.15 to 0.4 of it, and some lie between.", "The hybrid's gaps of these glasses can miss those of real films by about 2 eV either way. Silica's is 9.9 eV against a measured 8.9 (Afanas'ev and Stesmans, 2000)."], "this_stack": {"electron_barrier_ev": 2.203, "hole_barrier_ev": 3.217, "r2scan_gap_at_one_k_point_ev": 1.287}, "mean_of_all_stacks": {"electron_barrier_ev": 2.221, "hole_barrier_ev": 3.198, "percent_with_a_gap": 100.0}, "partly_crystallised": false, "strongest_bragg_peak_of_the_cations": 0.258, "mean_atom_of_the_channel_faces": {"bonds_to_insulator_anions": 2.0, "bonds_to_insulator_cations": 0.0, "bonds_along_the_face": 0.0, "share_with_under_four_bonds": 0.0}, "largest_force_left_ev_angstrom": 0.057, "quench_ps": 14.1, "structure_from_learned_potential": {"lattice_angstrom": [[11.814, 0.0, 0.0], [0.0, 11.814, 0.0], [0.0, 0.0, 31.701]], "sites_fractional": [["Ga", 0.0193, 0.9717, 0.4752], ["Ga", 0.3061, 0.2999, 0.4688], ["Ga", 0.0085, 0.4934, 0.4593], ["Ga", 0.2042, 0.6974, 0.4733], ["Ga", 0.4804, 0.0084, 0.4767], ["Ga", 0.7887, 0.2921, 0.4586], ["Ga", 0.507, 0.4956, 0.4637], ["Ga", 0.6966, 0.7178, 0.4585], ["As", 0.1376, 0.3703, 0.4205], ["Sb", 0.3827, 0.1347, 0.4199], ["As", 0.1283, 0.8589, 0.4245], ["Sb", 0.3673, 0.6237, 0.4215], ["As", 0.6324, 0.3789, 0.417], ["Sb", 0.8852, 0.1123, 0.4255], ["As", 0.603, 0.8778, 0.4233], ["Sb", 0.8679, 0.6252, 0.4179], ["Ga", 0.0124, 0.2431, 0.3755], ["Ga", 0.2412, 0.0004, 0.3761], ["Ga", 0.0072, 0.7507, 0.3738], ["Ga", 0.2405, 0.4997, 0.3727], ["Ga", 0.5157, 0.2522, 0.3717], ["Ga", 0.7381, 0.9984, 0.3767], ["Ga", 0.5022, 0.7492, 0.3741], ["Ga", 0.7409, 0.5027, 0.3702], ["As", 0.125, 0.125, 0.3261], ["Sb", 0.375, 0.375, 0.3261], ["As", 0.125, 0.625, 0.3261], ["Sb", 0.375, 0.875, 0.3261], ["As", 0.625, 0.125, 0.3261], ["Sb", 0.875, 0.375, 0.3261], ["As", 0.625, 0.625, 0.3261], ["Sb", 0.875, 0.875, 0.3261], ["Ga", 0.0087, 0.0, 0.2795], ["Ga", 0.2413, 0.25, 0.2795], ["Ga", 0.0087, 0.5, 0.2795], ["Ga", 0.2413, 0.75, 0.2795], ["Ga", 0.5087, 0.0, 0.2795], ["Ga", 0.7413, 0.25, 0.2795], ["Ga", 0.5087, 0.5, 0.2795], ["Ga", 0.7413, 0.75, 0.2795], ["As", 0.125, 0.375, 0.2329], ["Sb", 0.375, 0.125, 0.2329], ["As", 0.125, 0.875, 0.2329], ["Sb", 0.375, 0.625, 0.2329], ["As", 0.625, 0.375, 0.2329], ["Sb", 0.875, 0.125, 0.2329], ["As", 0.625, 0.875, 0.2329], ["Sb", 0.875, 0.625, 0.2329], ["Ga", 0.0087, 0.25, 0.1863], ["Ga", 0.2413, 0.0, 0.1863], ["Ga", 0.0087, 0.75, 0.1863], ["Ga", 0.2413, 0.5, 0.1863], ["Ga", 0.5087, 0.25, 0.1863], ["Ga", 0.7413, 0.0, 0.1863], ["Ga", 0.5087, 0.75, 0.1863], ["Ga", 0.7413, 0.5, 0.1863], ["As", 0.125, 0.125, 0.1397], ["Sb", 0.375, 0.375, 0.1397], ["As", 0.125, 0.625, 0.1397], ["Sb", 0.375, 0.875, 0.1397], ["As", 0.625, 0.125, 0.1397], ["Sb", 0.875, 0.375, 0.1397], ["As", 0.625, 0.625, 0.1397], ["Sb", 0.875, 0.875, 0.1397], ["Ga", 0.0108, 0.9985, 0.0923], ["Ga", 0.2402, 0.2451, 0.0926], ["Ga", 0.0069, 0.5029, 0.0935], ["Ga", 0.2469, 0.745, 0.0941], ["Ga", 0.5122, 0.0013, 0.0912], ["Ga", 0.7418, 0.2447, 0.093], ["Ga", 0.5137, 0.4988, 0.0949], ["Ga", 0.7466, 0.7469, 0.0921], ["As", 0.119, 0.3722, 0.0487], ["Sb", 0.3759, 0.1284, 0.0432], ["As", 0.1304, 0.8654, 0.0469], ["Sb", 0.3876, 0.6256, 0.0485], ["As", 0.625, 0.375, 0.049], ["Sb", 0.8812, 0.1271, 0.0453], ["As", 0.6386, 0.8769, 0.0463], ["Sb", 0.8808, 0.6244, 0.0431], ["Ga", 0.9674, 0.2958, 0.0008], ["Ga", 0.2665, 0.9682, 0.0032], ["Ga", 0.0575, 0.7063, 0.0018], ["Ga", 0.2536, 0.486, 0.0099], ["Ga", 0.4768, 0.2962, 0.0027], ["Ga", 0.7488, 0.0055, 0.9974], ["Ga", 0.4996, 0.7754, 0.004], ["Ga", 0.7547, 0.4775, 0.0014], ["O", 0.2454, 0.3085, 0.6003], ["Hf", 0.7504, 0.716, 0.6367], ["Ti", 0.2352, 0.6672, 0.574], ["O", 0.4716, 0.5055, 0.7014], ["Hf", 0.5105, 0.9927, 0.8462], ["O", 0.0101, 0.4187, 0.6758], ["O", 0.423, 0.5355, 0.9087], ["Hf", 0.9721, 0.3815, 0.793], ["O", 0.5716, 0.2692, 0.6675], ["O", 0.902, 0.0063, 0.6179], ["O", 0.8732, 0.8305, 0.8615], ["Hf", 0.0958, 0.3219, 0.8954], ["O", 0.3027, 0.9621, 0.8662], ["Hf", 0.381, 0.3844, 0.9162], ["O", 0.1363, 0.0619, 0.5876], ["Hf", 0.794, 0.8701, 0.5523], ["Hf", 0.6165, 0.4033, 0.62], ["O", 0.303, 0.5253, 0.5792], ["O", 0.8905, 0.0264, 0.8076], ["Hf", 0.0245, 0.2531, 0.706], ["O", 0.466, 0.8209, 0.8665], ["O", 0.254, 0.9865, 0.6599], ["Hf", 0.6861, 0.5176, 0.8352], ["O", 0.4203, 0.563, 0.8103], ["O", 0.9939, 0.212, 0.7728], ["Hf", 0.2767, 0.4332, 0.8143], ["Hf", 0.2611, 0.9119, 0.8012], ["O", 0.213, 0.4255, 0.9207], ["O", 0.7455, 0.7608, 0.5108], ["Hf", 0.7887, 0.8995, 0.8153], ["O", 0.2343, 0.565, 0.8556], ["Ti", 0.1853, 0.0388, 0.8942], ["O", 0.5933, 0.1129, 0.796], ["O", 0.7522, 0.1705, 0.9032], ["O", 0.4974, 0.0013, 0.9139], ["O", 0.0279, 0.0004, 0.8983], ["Hf", 0.4915, 0.1284, 0.6338], ["Hf", 0.6624, 0.1577, 0.5549], ["O", 0.2047, 0.1881, 0.8986], ["O", 0.7359, 0.2719, 0.5126], ["Hf", 0.7179, 0.2694, 0.7092], ["O", 0.4416, 0.4206, 0.6274], ["Hf", 0.9846, 0.797, 0.7331], ["O", 0.4192, 0.9708, 0.7897], ["O", 0.855, 0.3795, 0.9798], ["Ti", 0.9415, 0.6115, 0.584], ["Hf", 0.9743, 0.0638, 0.5641], ["O", 0.6691, 0.549, 0.9621], ["O", 0.6821, 0.5979, 0.7821], ["O", 0.3502, 0.9771, 0.5063], ["Hf", 0.3876, 0.8719, 0.9221], ["Hf", 0.6551, 0.6133, 0.5519], ["O", 0.2989, 0.2411, 0.5238], ["O", 0.2671, 0.7319, 0.5256], ["O", 0.787, 0.0409, 0.5475], ["O", 0.0817, 0.6664, 0.5775], ["O", 0.8505, 0.4355, 0.8346], ["O", 0.0496, 0.6816, 0.869], ["O", 0.7512, 0.6409, 0.6974], ["Hf", 0.5077, 0.2641, 0.8073], ["O", 0.796, 0.6045, 0.8797], ["O", 0.2879, 0.7256, 0.9104], ["O", 0.5106, 0.7252, 0.7395], ["Hf", 0.3416, 0.543, 0.65], ["O", 0.0691, 0.2407, 0.6421], ["O", 0.5043, 0.162, 0.8626], ["O", 0.1227, 0.3578, 0.8323], ["O", 0.4697, 0.0195, 0.6894], ["Ti", 0.0099, 0.1123, 0.8156], ["Hf", 0.409, 0.5994, 0.7478], ["O", 0.415, 0.1743, 0.7493], ["O", 0.6036, 0.6052, 0.4883], ["O", 0.2401, 0.9783, 0.9438], ["O", 0.2875, 0.7547, 0.8188], ["O", 0.6051, 0.375, 0.8347], ["Hf", 0.6794, 0.7289, 0.7444], ["O", 0.8738, 0.1848, 0.6914], ["Hf", 0.4089, 0.6581, 0.863], ["O", 0.6886, 0.0936, 0.7092], ["O", 0.7375, 0.8567, 0.6713], ["O", 0.0939, 0.387, 0.7463], ["O", 0.0456, 0.7451, 0.9451], ["O", 0.1459, 0.0386, 0.818], ["O", 0.569, 0.0804, 0.5143], ["Hf", 0.5933, 0.1456, 0.9212], ["O", 0.0945, 0.8103, 0.781], ["O", 0.1626, 0.1498, 0.7062], ["O", 0.6361, 0.0933, 0.9777], ["O", 0.7397, 0.4063, 0.6708], ["O", 0.9499, 0.2255, 0.5573], ["O", 0.3036, 0.7235, 0.6241], ["O", 0.6603, 0.7708, 0.5841], ["Hf", 0.2592, 0.0806, 0.5388], ["O", 0.0133, 0.4827, 0.9021], ["O", 0.6554, 0.5754, 0.6186], ["O", 0.5281, 0.7603, 0.9462], ["O", 0.5925, 0.3101, 0.7483], ["Hf", 0.1079, 0.3955, 0.6187], ["O", 0.8117, 0.5474, 0.5515], ["O", 0.3547, 0.0963, 0.5953], ["O", 0.1613, 0.5916, 0.9807], ["O", 0.3711, 0.3412, 0.8529], ["Hf", 0.394, 0.3712, 0.5634], ["O", 0.5171, 0.2567, 0.583], ["O", 0.9298, 0.9445, 0.7127], ["O", 0.9012, 0.3934, 0.4844], ["O", 0.0059, 0.2403, 0.9449], ["O", 0.8577, 0.381, 0.7415], ["Hf", 0.137, 0.6675, 0.8133], ["O", 0.8399, 0.7778, 0.7696], ["O", 0.2945, 0.6556, 0.7023], ["Hf", 0.3141, 0.0686, 0.7158], ["Hf", 0.2138, 0.147, 0.6347], ["Hf", 0.6665, 0.6732, 0.9239], ["Hf", 0.5652, 0.0252, 0.745], ["O", 0.8895, 0.5918, 0.6375], ["Hf", 0.8225, 0.0098, 0.6731], ["Hf", 0.9058, 0.1272, 0.9155], ["O", 0.2218, 0.5634, 0.7693], ["O", 0.7375, 0.3157, 0.5898], ["Hf", 0.432, 0.3288, 0.7094], ["O", 0.0928, 0.7899, 0.6832], ["O", 0.3834, 0.378, 0.7695], ["Hf", 0.9219, 0.8455, 0.9194], ["O", 0.858, 0.9878, 0.9512], ["O", 0.9939, 0.4508, 0.5778], ["O", 0.2672, 0.9083, 0.7357], ["O", 0.9908, 0.6147, 0.722], ["O", 0.5524, 0.4742, 0.5595], ["O", 0.4075, 0.4057, 0.4961], ["O", 0.6677, 0.9492, 0.8531], ["Hf", 0.247, 0.8212, 0.6767], ["O", 0.5866, 0.6269, 0.8678], ["O", 0.507, 0.2806, 0.9437], ["O", 0.1035, 0.067, 0.5095], ["O", 0.9775, 0.2062, 0.8622], ["O", 0.3821, 0.8709, 0.9879], ["O", 0.0091, 0.5503, 0.8068], ["O", 0.1668, 0.5407, 0.6456], ["O", 0.3549, 0.2034, 0.6705], ["O", 0.3578, 0.3906, 0.9833], ["Ti", 0.9344, 0.5588, 0.8627], ["Hf", 0.1585, 0.6124, 0.9156], ["Hf", 0.1399, 0.5226, 0.7114], ["O", 0.0967, 0.5934, 0.4882], ["Hf", 0.8587, 0.3611, 0.5474], ["O", 0.7917, 0.7697, 0.9441], ["O", 0.9485, 0.915, 0.5252], ["O", 0.6553, 0.8935, 0.7668], ["Hf", 0.8637, 0.5085, 0.695], ["O", 0.6364, 0.0769, 0.6123], ["O", 0.8735, 0.7599, 0.5917], ["O", 0.2786, 0.4192, 0.6921]]}, "structure_after_r2scan": {"lattice_angstrom": [[11.814, 0.0, 0.0], [0.0, 11.814, 0.0], [0.0, 0.0, 31.701]], "sites_fractional": [["Ga", 0.0122, 0.9736, 0.4743], ["Ga", 0.3023, 0.3032, 0.4671], ["Ga", 0.008, 0.4964, 0.4584], ["Ga", 0.204, 0.7004, 0.4713], ["Ga", 0.475, 0.0094, 0.4742], ["Ga", 0.7887, 0.2941, 0.4566], ["Ga", 0.5077, 0.4967, 0.4629], ["Ga", 0.6959, 0.7244, 0.4592], ["As", 0.1361, 0.3718, 0.4197], ["Sb", 0.3797, 0.1385, 0.4186], ["As", 0.126, 0.8608, 0.4246], ["Sb", 0.3673, 0.6242, 0.421], ["As", 0.6327, 0.381, 0.4161], ["Sb", 0.8829, 0.1134, 0.4247], ["As", 0.6, 0.8786, 0.4225], ["Sb", 0.8666, 0.63, 0.4191], ["Ga", 0.0117, 0.2425, 0.3749], ["Ga", 0.24, 0.0009, 0.3758], ["Ga", 0.0071, 0.7513, 0.3736], ["Ga", 0.241, 0.5002, 0.3722], ["Ga", 0.5161, 0.253, 0.3711], ["Ga", 0.7369, 0.9982, 0.3762], ["Ga", 0.502, 0.7481, 0.3733], ["Ga", 0.7433, 0.5059, 0.3703], ["As", 0.125, 0.125, 0.3261], ["Sb", 0.375, 0.375, 0.3261], ["As", 0.125, 0.625, 0.3261], ["Sb", 0.375, 0.875, 0.3261], ["As", 0.625, 0.125, 0.3261], ["Sb", 0.875, 0.375, 0.3261], ["As", 0.625, 0.625, 0.3261], ["Sb", 0.875, 0.875, 0.3261], ["Ga", 0.0087, 0.0, 0.2795], ["Ga", 0.2413, 0.25, 0.2795], ["Ga", 0.0087, 0.5, 0.2795], ["Ga", 0.2413, 0.75, 0.2795], ["Ga", 0.5087, 0.0, 0.2795], ["Ga", 0.7413, 0.25, 0.2795], ["Ga", 0.5087, 0.5, 0.2795], ["Ga", 0.7413, 0.75, 0.2795], ["As", 0.125, 0.375, 0.2329], ["Sb", 0.375, 0.125, 0.2329], ["As", 0.125, 0.875, 0.2329], ["Sb", 0.375, 0.625, 0.2329], ["As", 0.625, 0.375, 0.2329], ["Sb", 0.875, 0.125, 0.2329], ["As", 0.625, 0.875, 0.2329], ["Sb", 0.875, 0.625, 0.2329], ["Ga", 0.0087, 0.25, 0.1863], ["Ga", 0.2413, 0.0, 0.1863], ["Ga", 0.0087, 0.75, 0.1863], ["Ga", 0.2413, 0.5, 0.1863], ["Ga", 0.5087, 0.25, 0.1863], ["Ga", 0.7413, 0.0, 0.1863], ["Ga", 0.5087, 0.75, 0.1863], ["Ga", 0.7413, 0.5, 0.1863], ["As", 0.125, 0.125, 0.1397], ["Sb", 0.375, 0.375, 0.1397], ["As", 0.125, 0.625, 0.1397], ["Sb", 0.375, 0.875, 0.1397], ["As", 0.625, 0.125, 0.1397], ["Sb", 0.875, 0.375, 0.1397], ["As", 0.625, 0.625, 0.1397], ["Sb", 0.875, 0.875, 0.1397], ["Ga", 0.0102, 0.9985, 0.092], ["Ga", 0.2397, 0.2447, 0.0922], ["Ga", 0.0062, 0.5026, 0.093], ["Ga", 0.2471, 0.7443, 0.0939], ["Ga", 0.5129, 0.0008, 0.0908], ["Ga", 0.7413, 0.2443, 0.0926], ["Ga", 0.5127, 0.4995, 0.0946], ["Ga", 0.7469, 0.7467, 0.0918], ["As", 0.115, 0.3688, 0.0476], ["Sb", 0.3756, 0.1271, 0.0424], ["As", 0.127, 0.8611, 0.0461], ["Sb", 0.3852, 0.6234, 0.0471], ["As", 0.6225, 0.3736, 0.0481], ["Sb", 0.8784, 0.1244, 0.0438], ["As", 0.6372, 0.8741, 0.0449], ["Sb", 0.8791, 0.6229, 0.042], ["Ga", 0.9622, 0.2922, 0.9986], ["Ga", 0.2668, 0.9633, 0.0045], ["Ga", 0.0545, 0.7028, 0.9995], ["Ga", 0.2496, 0.484, 0.0092], ["Ga", 0.4732, 0.2956, 0.0015], ["Ga", 0.7469, 0.0015, 0.9954], ["Ga", 0.4976, 0.772, 0.0023], ["Ga", 0.7524, 0.4764, 0.0006], ["O", 0.239, 0.3105, 0.5987], ["Hf", 0.748, 0.7141, 0.6358], ["Ti", 0.233, 0.6669, 0.571], ["O", 0.4659, 0.5018, 0.7026], ["Hf", 0.5119, 0.9841, 0.844], ["O", 0.0044, 0.4136, 0.6729], ["O", 0.415, 0.5312, 0.9067], ["Hf", 0.9668, 0.3756, 0.7907], ["O", 0.569, 0.2659, 0.6648], ["O", 0.8892, 0.9979, 0.614], ["O", 0.8722, 0.8236, 0.8586], ["Hf", 0.0911, 0.3147, 0.8927], ["O", 0.2787, 0.9483, 0.8648], ["Hf", 0.3749, 0.3803, 0.9152], ["O", 0.1313, 0.0624, 0.5861], ["Hf", 0.7893, 0.88, 0.554], ["Hf", 0.6125, 0.4039, 0.6174], ["O", 0.3034, 0.5265, 0.5765], ["O", 0.8857, 0.0212, 0.8053], ["Hf", 0.0201, 0.2484, 0.7036], ["O", 0.4574, 0.8164, 0.8639], ["O", 0.2502, 0.9844, 0.6573], ["Hf", 0.68, 0.5155, 0.8322], ["O", 0.4163, 0.5538, 0.8065], ["O", 0.9853, 0.2072, 0.7693], ["Hf", 0.2753, 0.4237, 0.8121], ["Hf", 0.2572, 0.9044, 0.7984], ["O", 0.2064, 0.4197, 0.9187], ["O", 0.7364, 0.7703, 0.5123], ["Hf", 0.7869, 0.893, 0.8127], ["O", 0.2313, 0.5584, 0.8529], ["Ti", 0.1787, 0.0313, 0.8965], ["O", 0.5936, 0.107, 0.794], ["O", 0.7447, 0.1657, 0.9011], ["O", 0.4874, 0.9959, 0.9106], ["O", 0.023, 0.9948, 0.8951], ["Hf", 0.4884, 0.1262, 0.6314], ["Hf", 0.6569, 0.1616, 0.5514], ["O", 0.2002, 0.1822, 0.8965], ["O", 0.7322, 0.2761, 0.5101], ["Hf", 0.7147, 0.2671, 0.7063], ["O", 0.4383, 0.4202, 0.6265], ["Hf", 0.9826, 0.7929, 0.7301], ["O", 0.4144, 0.9639, 0.7895], ["O", 0.8523, 0.3793, 0.9782], ["Ti", 0.9384, 0.6162, 0.5816], ["Hf", 0.9702, 0.0694, 0.5621], ["O", 0.6648, 0.5468, 0.9611], ["O", 0.6758, 0.6049, 0.781], ["O", 0.3453, 0.98, 0.5048], ["Hf", 0.3808, 0.8646, 0.9206], ["Hf", 0.6501, 0.6193, 0.5509], ["O", 0.2934, 0.2435, 0.5221], ["O", 0.2678, 0.7349, 0.5237], ["O", 0.7865, 0.051, 0.544], ["O", 0.0795, 0.6703, 0.5756], ["O", 0.843, 0.4337, 0.8305], ["O", 0.0464, 0.6734, 0.8663], ["O", 0.7454, 0.6337, 0.6956], ["Hf", 0.5051, 0.2566, 0.8053], ["O", 0.7885, 0.5983, 0.8774], ["O", 0.2822, 0.7192, 0.9076], ["O", 0.5059, 0.7273, 0.7346], ["Hf", 0.3342, 0.5407, 0.6472], ["O", 0.0629, 0.2346, 0.6398], ["O", 0.5016, 0.1547, 0.8601], ["O", 0.1191, 0.3516, 0.8295], ["O", 0.4658, 0.0153, 0.6853], ["Ti", 0.0077, 0.1062, 0.8112], ["Hf", 0.4028, 0.6046, 0.7455], ["O", 0.421, 0.1597, 0.7458], ["O", 0.603, 0.6087, 0.4872], ["O", 0.2359, 0.9742, 0.9451], ["O", 0.2871, 0.7441, 0.8134], ["O", 0.6014, 0.3712, 0.8308], ["Hf", 0.6754, 0.7308, 0.7405], ["O", 0.8695, 0.1801, 0.6881], ["Hf", 0.4029, 0.6516, 0.8598], ["O", 0.6851, 0.0894, 0.7065], ["O", 0.7361, 0.8509, 0.6738], ["O", 0.0856, 0.3822, 0.7435], ["O", 0.0392, 0.7397, 0.9426], ["O", 0.1422, 0.0355, 0.8054], ["O", 0.5658, 0.0819, 0.511], ["Hf", 0.5856, 0.1403, 0.9194], ["O", 0.0913, 0.8012, 0.7782], ["O", 0.1601, 0.1485, 0.7039], ["O", 0.6307, 0.0828, 0.9746], ["O", 0.7357, 0.4037, 0.6678], ["O", 0.9499, 0.2336, 0.5579], ["O", 0.3003, 0.7197, 0.622], ["O", 0.6574, 0.7752, 0.5856], ["Hf", 0.2539, 0.0828, 0.537], ["O", 0.0067, 0.4744, 0.8983], ["O", 0.6516, 0.5762, 0.6169], ["O", 0.5225, 0.7558, 0.944], ["O", 0.5898, 0.3055, 0.7457], ["Hf", 0.0957, 0.389, 0.615], ["O", 0.8061, 0.5519, 0.5496], ["O", 0.3498, 0.0987, 0.5929], ["O", 0.1573, 0.5877, 0.9785], ["O", 0.368, 0.3359, 0.8522], ["Hf", 0.3901, 0.3722, 0.5611], ["O", 0.513, 0.2584, 0.5806], ["O", 0.9319, 0.9439, 0.7101], ["O", 0.9001, 0.3945, 0.4827], ["O", 0.9973, 0.2355, 0.9419], ["O", 0.852, 0.3768, 0.7385], ["Hf", 0.1339, 0.6584, 0.8105], ["O", 0.8368, 0.7769, 0.7655], ["O", 0.2856, 0.6521, 0.6996], ["Hf", 0.3096, 0.0631, 0.7133], ["Hf", 0.2106, 0.1469, 0.6329], ["Hf", 0.6607, 0.6677, 0.9218], ["Hf", 0.5605, 0.0238, 0.7421], ["O", 0.8857, 0.5902, 0.6353], ["Hf", 0.8208, 0.0065, 0.6719], ["Hf", 0.899, 0.1234, 0.9116], ["O", 0.217, 0.5537, 0.7668], ["O", 0.7329, 0.3173, 0.5871], ["Hf", 0.4299, 0.3256, 0.7075], ["O", 0.089, 0.7886, 0.6797], ["O", 0.3758, 0.355, 0.7685], ["Hf", 0.9168, 0.841, 0.9169], ["O", 0.8561, 0.9853, 0.9486], ["O", 0.9892, 0.4568, 0.5741], ["O", 0.2679, 0.9009, 0.7324], ["O", 0.9878, 0.612, 0.7189], ["O", 0.5493, 0.4767, 0.5576], ["O", 0.4057, 0.4065, 0.4945], ["O", 0.6675, 0.9398, 0.852], ["Hf", 0.2431, 0.8188, 0.6737], ["O", 0.579, 0.6213, 0.8658], ["O", 0.5026, 0.2763, 0.9422], ["O", 0.0961, 0.0711, 0.5081], ["O", 0.974, 0.1999, 0.8584], ["O", 0.3793, 0.8662, 0.9864], ["O", 0.004, 0.5441, 0.8041], ["O", 0.162, 0.5309, 0.6419], ["O", 0.3519, 0.2015, 0.6688], ["O", 0.3532, 0.3883, 0.9821], ["Ti", 0.9284, 0.5543, 0.8599], ["Hf", 0.1542, 0.6049, 0.9131], ["Hf", 0.1356, 0.5159, 0.7085], ["O", 0.1006, 0.5932, 0.487], ["Hf", 0.854, 0.366, 0.5451], ["O", 0.7841, 0.7678, 0.9407], ["O", 0.9429, 0.917, 0.5247], ["O", 0.6496, 0.8915, 0.7659], ["Hf", 0.8595, 0.5052, 0.6922], ["O", 0.6298, 0.0733, 0.6076], ["O", 0.8701, 0.761, 0.5908], ["O", 0.2752, 0.4167, 0.6911]]}, "definitions": "The barrier for holes is the channel's valence edge less the insulator's, and that for electrons is the insulator's conduction edge less the channel's. By our own rule, the glass's valence edge passes over one filled level for every 20 anions, which in oxides usually puts it 0.2 to 0.7 eV under the highest, and with nitrogen can put it further. Its conduction edge passes over up to as many empty levels that are spread over fewer than ten atoms.", "run_times": ["r²SCAN and HSE06 on the channel's crystal in our DFT code (8 atoms): 91 s on 16 vCPUs (AMD EPYC).", "melt, quench and vibrations of the glass with PET-MAD, 6 runs (99 atoms): 1,401 to 1,451 s each on 4 vCPUs (AMD EPYC).", "r²SCAN relaxation of the glass in our DFT code, 6 runs (99 atoms): 182 to 562 s each on 16 vCPUs (AMD EPYC).", "levels of the glass in our DFT code, once with HSE06 and twice with dielectric-dependent PBE0, 6 runs (99 atoms): 435 to 839 s each on 16 vCPUs (AMD EPYC, Intel Xeon).", "melt and quench of the insulator on the channel with PET-MAD, 10 runs (241 atoms): 654 to 1,699 s each on 16 vCPUs (AMD EPYC, Intel Xeon).", "r²SCAN relaxation of the stack in our DFT code, 10 runs (241 atoms): 310 to 653 s each on 16 vCPUs (AMD EPYC, Intel Xeon)."]}